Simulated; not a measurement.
{"formula": "La3Pd4Zn4", "space_group": "Immm", "property": "Bader charges", "method": {"name": "r²SCAN, with Bader's analysis of the density", "program": "our DFT code", "known_error": "In our tests on over 100 crystals, our DFT code's and VASP's mean charges of an element differed by 0.01 e in the median, and by about 0.3 e at most, in perchlorates, where our DFT code's match a calculation with all the electrons."}, "notes": ["Sites are numbered by element in the order of the structure's list, and are given only where an element's atoms differ by 0.05 e or more.", "A Bader charge is not an oxidation state: in a salt it's usually smaller, and in an alloy it also counts how the atoms share the space.", "Our own script averages the atoms' charges, and gives any maximum of the density on a bond between two like atoms of a non-metal or metalloid to those atoms.", "Electrons between the atoms, as in an electride, count as an atom's unless the density has a maximum there."], "values": {"mean_charges_e": {"La": 1.49, "Pd": -1.09, "Zn": -0.03}, "charges_of_unlike_sites_e": {"La1": 1.55, "La2": 1.46, "Pd1": -1.19, "Pd2": -0.99}, "mean_basin_volumes_Å3": {"La": 21.8, "Pd": 23.6, "Zn": 16.3}}, "structure": {"cell": {"a": 4.197, "b": 7.426, "c": 14.445}, "sites": [["La", "2a", 0, 0, 0], ["La", "4j", 0.5, 0, 0.3697], ["Pd", "4h", 0, 0.1981, 0.5], ["Pd", "4i", 0, 0, 0.2163], ["Zn", "8l", 0, 0.3103, 0.3272]], "relaxed_in": "r²SCAN", "starting_structure": "a calculated one from the Materials Project"}, "ground_state": {"method": "r²SCAN", "program": "our DFT code", "energy_above_hull_meV_per_atom": 0, "magnetic_order": "none"}, "run_times": {"this_property": ["Our DFT code, r²SCAN single point with Bader charges (11 atoms, 432 k-points): 40 s on 4 vCPUs (AMD EPYC)."]}}